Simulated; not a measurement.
{"formula": "Ni4In", "space_group": "I4/m", "property": "relaxed structure and formation energy", "method": {"name": "r²SCAN", "program": "dft", "known_error": "On magnetic metals in our tests, it missed measured formation enthalpies by 0.08 eV per atom and volumes by 2% on average. Its competing phases and elements may have used any of our builds. Put on one zero, their energies agreed within 0.13 meV per atom in nine of ten, but about one magnetic run in fifty ended in another state."}, "notes": ["A learned potential took the relaxation's first steps, and DFT finished it. No distortion of lower symmetry was looked for, except any that an order of spins or orbitals brings, so the crystal may be unstable against one.", "The hull is built from a list of measured and predicted phases of these elements, in the same method. Most of those were relaxed by a learned potential and then loosely by DFT, which in a few left the potential's cell as it was.", "In our tests the cohesive energies of 22 transition metals missed by 0.4 eV per atom on average, and a compound carries its elements' errors in proportion.", "The states at the Fermi level are averaged over about 0.1 eV.", "The formation energy is relative to ferromagnetic fcc Ni and tetragonal In.", "Our list of phases has no other structure of this formula, so none was compared."], "caution": "Some of these results are doubtful; see the notes after them.", "values": {"formation_energy_eV_per_atom": -0.003, "energy_above_hull_meV_per_atom": 86, "cohesive_energy_eV_per_atom": 4.21, "band_gap_eV": 0.0, "states_at_fermi_level_per_eV_per_atom": 1.0, "unenhanced_sommerfeld_coefficient_mJ_per_K2_per_mol_of_atoms": 2.35, "density_g_per_cm3": 9.47, "volume_Å3_per_atom": 12.26, "magnetic_order": "ferromagnetic", "kind_of_order_is_decided_in_this_method": true, "net_moment_μB_per_formula_unit": 1.59, "dimensions_of_bonding": 3, "is_polar": false, "nearest_neighbours_Å": {"Ni–Ni": 2.39, "Ni–In": 2.61}, "neighbours": {"Ni": "9 Ni at 2.39 to 2.72 Å and 3 In (1 at 2.61 and 2 at 2.63 Å) [cuboctahedron]", "In": "12 Ni (4 at 2.61 and 8 at 2.63 Å) [cuboctahedron]"}, "shortest_distances_of_other_pairs_Å": {"In–In": 3.68}, "lowest_mixture_of_other_formulas": [{"formula": "Ni", "share_of_atoms": 0.6}, {"formula": "NiIn", "space_group": "P6/mmm", "share_of_atoms": 0.4, "formation_energy_eV_per_atom": -0.222, "structure_is_from": "the Materials Project"}], "energy_above_that_mixture_meV_per_atom": 86}, "structure": {"cell": {"a": 5.774, "c": 3.678}, "sites": [["Ni", "8h", 0.1868, 0.4113, 0], ["In", "2a", 0, 0, 0]], "relaxed_in": "r²SCAN", "before_relaxation": {"source": "a calculated one from the Alexandria database", "space_group": "I4/m", "cell": {"a": 5.832, "c": 3.714}, "sites": [["Ni", "8h", 0.1894, 0.4089, 0], ["In", "2a", 0, 0, 0]]}}, "notes_on_the_results": {"notes": ["The relaxed crystal is itself among the listed phases, one from Alexandria.", "DFT often gives a metal weak moments that the real one lacks, so this one's may not be real."]}, "run_times": {"relaxation_and_ground_state": ["The learned potential PET-OMat, first guess at the structure, which DFT may not use (5 atoms): 11 s on 4 vCPUs (Intel Xeon).", "r²SCAN single point, 12 runs: from 8 s (5 atoms, 160 k-points, spin-polarised) to 92 s (10 atoms, 720 k-points, spin-polarised) on 4 vCPUs, summing to 5.6 min.", "r²SCAN relaxation, 2 runs (spin-polarised): 33 s (5 atoms, 640 k-points, 7 steps) and 1.8 min (20 atoms, 150 k-points, 4 steps) on 4 vCPUs.", "r²SCAN relaxation (10 atoms, 350 k-points, spin-polarised, 5 steps): 17 s on 16 vCPUs (Intel Xeon 6975P-C).", "r²SCAN relaxation, 2 runs (20 atoms, spin-polarised): 4 s (150 k-points, 5 steps) and 5 s (360 k-points, 4 steps) on one H100 GPU.", "r²SCAN single point, 2 runs (5 atoms, 768 k-points, spin-polarised, light settings): 1.8 to 2.4 min each on 4 vCPUs.", "r²SCAN single point with band energies (5 atoms, 1,440 k-points, bands at 537 k-points, spin-polarised): 36 s on 4 vCPUs (Intel Xeon 6975P-C).", "Together these used 56 vCPU-minutes and 9 s of an H100."]}}